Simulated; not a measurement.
{"formula": "C7H16AgB11N4", "space_group": "P-1", "property": "spin–orbit splittings at the band edges", "method": {"name": "r²SCAN with spin–orbit coupling", "program": "dft", "known_error": "In our tests on 11 semiconductors with no atom heavier than tellurium, r²SCAN's split-off energies were typically 5% under the measured ones (in Carrier and Wei, arXiv:cond-mat/0403409), while its gaps are usually too narrow, and its spin splittings have had only one test against measurement (Sakano et al., arXiv:1205.3005)."}, "notes": ["The bands, and so the gap, were made self-consistent with spin–orbit coupling, with no atom moved.", "The crystal has an inversion, which with time reversal keeps every level twofold, so no band's spins are split.", "Coordinates of k are in the reciprocal axes of the conventional cell.", "The remaining notes are on the crystal's structure and ground state.", "In a crystal of molecules, the gap in r²SCAN+rVV10 was typically 35 to 45% narrower than by G₀W₀ in our tests."], "values": {"r²SCAN_gap_without_the_coupling_eV": 4.65, "r²SCAN_gap_with_the_coupling_eV": 4.59, "valence_top_at": "zone-boundary point k = (0.5, 0, 0.5)", "conduction_bottom_at": "zone-boundary point k = (0, 0, 0.5)", "valence_spin_splitting_meV": 0, "valence_spin_splitting_coefficient_α_eV_Å": 0, "conduction_spin_splitting_meV": 0, "conduction_spin_splitting_coefficient_α_eV_Å": 0}, "structure": {"cell": {"a": 9.62, "b": 9.866, "c": 10.141, "alpha": 74.55, "beta": 64.91, "gamma": 62.69}, "sites": [["Ag", "2i", 0.2176, 0.3402, 0.2881], ["B", "2i", 0.007, 0.2018, 0.1704], ["B", "2i", 0.0489, 0.8129, 0.6359], ["B", "2i", 0.0817, 0.6315, 0.7383], ["B", "2i", 0.0939, 0.9216, 0.7151], ["B", "2i", 0.1448, 0.6274, 0.8813], ["B", "2i", 0.1533, 0.808, 0.8662], ["B", "2i", 0.2359, 0.6521, 0.5693], ["B", "2i", 0.2437, 0.8311, 0.5549], ["B", "2i", 0.2947, 0.5382, 0.7198], ["B", "2i", 0.3077, 0.8279, 0.6963], ["B", "2i", 0.3388, 0.6465, 0.7987], ["C", "2i", 0.1858, 0.207, 0.783], ["C", "2i", 0.2037, 0.2467, 0.6296], ["C", "2i", 0.2459, 0.6873, 0.1966], ["C", "2i", 0.3327, 0.7874, 0.1605], ["C", "2i", 0.3467, 0.124, 0.8025], ["C", "2i", 0.3778, 0.6674, 0.6159], ["C", "2i", 0.485, 0.7446, 0.0335], ["N", "2i", 0.1761, 0.608, 0.2301], ["N", "2i", 0.2156, 0.2788, 0.5089], ["N", "2i", 0.3962, 0.2866, 0.0685], ["N", "2i", 0.4732, 0.0586, 0.8194], ["H", "2i", -0.0075, 0.4454, 0.2472], ["H", "2i", 0.0254, 0.0577, 0.7099], ["H", "2i", 0.0512, 0.1292, 0.4232], ["H", "2i", 0.1139, 0.5519, 0.9943], ["H", "2i", 0.1267, 0.8649, 0.9695], ["H", "2i", 0.1119, 0.1367, 0.8325], ["H", "2i", 0.1153, 0.3118, 0.8399], ["H", "2i", 0.1503, 0.154, 0.092], ["H", "2i", 0.2808, 0.593, 0.4625], ["H", "2i", 0.2502, 0.9066, 0.1406], ["H", "2i", 0.2954, 0.893, 0.4388], ["H", "2i", 0.3792, 0.4049, 0.7108], ["H", "2i", 0.3622, 0.784, 0.2549], ["H", "2i", 0.4014, 0.8861, 0.6715], ["H", "2i", 0.4526, 0.5849, 0.8416], ["H", "2i", 0.5071, 0.6233, 0.5446]], "relaxed_in": "r²SCAN+rVV10", "starting_structure": "a measured one from the Crystallography Open Database"}, "ground_state": {"method": "r²SCAN+rVV10", "program": "dft", "energy_above_hull_meV_per_atom": 442, "magnetic_order": "none"}, "notes_on_the_results": {"notes": ["Without the coupling, neither edge is a threefold level that lies clear of the other bands, so no split-off energy is given.", "The remaining notes are on the crystal's structure and ground state.", "Its volume ends 6% smaller than in the measured structure from which it began. The calculation leaves out thermal and zero-point expansion."]}, "run_times": {"this_property": ["r²SCAN single point, 2 runs (78 atoms): 24 s (3×3×3 k-mesh) and 53 s (4×4×4 k-mesh) on 16 vCPUs (Intel Xeon).", "r²SCAN single point with band energies, 2 runs (78 atoms, 3×3×3 k-mesh): 33 s (bands at 31 k-points) and 69 s (bands at 68 k-points) on 16 vCPUs (Intel Xeon).", "r²SCAN+SOC single point with band energies (78 atoms, 3×3×3 k-mesh, with a search for the band edges over many further k-points): 1.9 min on 16 vCPUs (Intel Xeon).", "Together these used 78 vCPU-minutes."]}}